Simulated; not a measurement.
{"formula": "YAg4In", "space_group": "F-43m", "property": "orbital make-up of the electronic states", "method": {"name": "r²SCAN, with Löwdin's projections of the states", "program": "our DFT code", "known_error": "In our tests on 61 crystals, our DFT code and VASP agreed within 0.05 eV on a centre and 1 point on a share nine times in ten, but another choice of orbitals often changes a share by 10 to 60% of itself, and typically moves a centre by 0.1 eV, or by 0.3 for an early metal's d and 0.7 for a metal's p."}, "notes": ["Our DFT code projects the states on free atoms' orbitals, made orthogonal by Löwdin's method, and our own script averages over energy, so counts and shares are approximate.", "A shell's centre is the mean energy of the middle 80% of its filled states, over all its element's atoms, and its marks are the means around their 10% and 90% points. Its count includes its share of the bonds, so a formally empty shell has one too.", "Energies are from the Fermi level, and states are counted down to −12 eV, or −17 for Y 4d, In 5s and In 5p. A shell may have gaps between its marks, so its centre is a mean and needn't be a level. Weight in a distant band can pull a mark far out, and the centre too.", "Densities of states are of both spins, and are converged to about 5%, except beside narrow peaks and in dips. Those at the Fermi level are averaged over about 0.1 eV, so beside a steep edge they take in its tail.", "The rest of the states lies in shells that aren't named, such as most elements' outer s, or in no orbital, as between the atoms. Most metals' empty p shells aren't projected on, so their neighbours' counts and shares take in part of that weight.", "The d shell of Y is wide enough to take in part of the neighbours' states, so its weight in the filled states and at the Fermi level can be too high.", "These states are calculated without spin–orbit coupling, which would split In 5p."], "values": {"filled_shells": {"Y 4d": {"electrons_per_atom": 2.1, "centre_eV": -2.54, "lower_mark_eV": -6.0, "upper_mark_eV": -0.3}, "Ag 4d": {"electrons_per_atom": 9.8, "centre_eV": -5.02, "lower_mark_eV": -6.3, "upper_mark_eV": -3.7}, "In 5s": {"electrons_per_atom": 1.3, "centre_eV": -5.63, "lower_mark_eV": -7.4, "upper_mark_eV": -2.2}, "In 5p": {"electrons_per_atom": 2.8, "centre_eV": -2.28, "lower_mark_eV": -5.6, "upper_mark_eV": -0.3}}, "states_at_the_fermi_level_per_eV_per_atom": 0.063, "mean_states_per_eV_per_atom_in_ranges_from_the_fermi_level": {"−1.5 to 0 eV": 0.43, "−0.3 to 0 eV": 0.43, "0 to 0.3 eV": 0.021, "0 to 1.5 eV": 0.4}, "shares_at_the_fermi_level_percent": {"In 5p": 37, "Y 4d": 32, "Ag 4d": 7, "In 5s": 1, "the rest": 23}, "states_at_the_fermi_level_per_eV_per_atom_of_its_element": {"Y 4d": 0.12, "Ag 4d": 0.007, "In 5s": 0.003, "In 5p": 0.14}}, "structure": {"cell": {"a": 7.831}, "sites": [["Y", "4a", 0, 0, 0], ["Ag", "16e", 0.625, 0.625, 0.625], ["In", "4c", 0.25, 0.25, 0.25]], "relaxed_in": "r²SCAN", "starting_structure": "a calculated one from the Alexandria database"}, "ground_state": {"method": "r²SCAN", "program": "our DFT code", "energy_above_hull_meV_per_atom": 20, "magnetic_order": "none"}, "notes_on_the_results": {"notes": ["Within 1.5 eV of the Fermi level the density of states, per eV and atom and averaged over about 0.1 eV, is highest (0.91) at +1.10 eV. Within 1.5 eV of the Fermi level it is lowest (0.020) at +0.15 eV."]}, "run_times": {"this_property": ["Our DFT code, r²SCAN single point with density of states (6 atoms, 8×8×8 k-mesh, 15×15×15 k-mesh for the density of states): 24 s on 4 vCPUs (AMD EPYC)."]}}